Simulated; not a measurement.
{"material": "amorphous Sn₇₅Ga₁₇In₈ oxide", "family": "amorphous oxide semiconductors", "design": {"base": "Sn", "second": "Ga", "second_percent": 17, "third": "In", "third_percent": 8, "fourth": null, "fourth_percent": 0}, "nominal_atomic_percent": {"Ga": 5.91, "In": 2.78, "O": 65.22, "Sn": 26.09}, "method": "One cell of this glass, which learned potentials quenched from the melt and DFT then relaxed. One cell's values scatter about the glass's. Springs kept the hot anions from pairing. So fast a quench leaves more disorder than a real glass has, and the composition may really crystallise or unmix. VASP then calculated the cells in r²SCAN+rVV10 at one k-point, without spin. A cell counts as relaxed if no force is over 0.15 eV/Å. A learned potential proposes how the ions follow a strain or a field, and directions in which it slides are pinned. That can leave one cell's modulus a fifth too high. The moduli are Voigt's averages, an upper bound. Neighbours are counted within 1.32 times the cation's usual distance to its three nearest anions, and their means are over the cations. The mean bond length averages each kind of bond's median. The formation energy is from the elements' crystals and molecules, whose runs had their own cutoff and k-meshes, with no correction. The electrons' responses are plain r²SCAN's. ε∞ is from our DFT code, by perturbation theory on a 3×3×3 mesh, with the cells as VASP had relaxed them. The ions' part of κ is VASP's, with Born charges from a finite field at one k-point. The spectrum is VASP's, of independent electrons on a 3×3×3 mesh, with the empty bands raised by HSE06's shift. Tauc's line is fitted where α is 30,000 to 200,000 per cm, and no gap is given where it ends well below the cells' lowest transitions. The index is at 633 nm, from our DFT code's ε∞, with that spectrum's dispersion.", "check_against_measurements": {"summary": "Against measurements on dense films and bulk glasses of oxides and oxynitrides, this method's mean error, and its root-mean-square error in a change, were: density 1% low and 5% (45 cases); Young's modulus 18% low and 21% (29 cases); index 1% high and 3% (34 cases); dielectric constant κ 3% low and 37% (76 cases); Tauc gap 13% low and 23% (31 cases, and 1 with no value). Over amorphous materials of all sorts, they were 1% high and 2% for 50 bond lengths, and 1% high and 13% for 53 coordination numbers. No formation energy or thermal conductivity was compared. Those cases had ε∞ from VASP's finite field at one k-point, so the index and κ with our DFT code's ε∞ haven't been compared with measurements.", "properties": {"density": {"bar": "met", "least_change_taken_as_resolved": "12%"}, "Young's modulus": {"bar": "missed, with an error in a change of 21% (23% among films), against a bar of 11% and 64% for predicting no change", "least_change_taken_as_resolved": "26%"}, "refractive index": {"bar": "missed, with an error in a change of 4.1% among films, against a bar of 3.5% and 19% for predicting no change", "least_change_taken_as_resolved": "7%"}, "dielectric constant κ": {"bar": "missed, with an error in a change of 37% (45% among films), against a bar of 15% and 90% for predicting no change", "least_change_taken_as_resolved": "57%"}, "mean bond length": {"bar": "missed, with an error in a change of 2.7% among films, against a bar of 2% and 22% for predicting no change", "least_change_taken_as_resolved": "4%"}, "mean coordination number": {"bar": "missed, with an error in a change of 13% (15% among films), against a bar of 10% and 69% for predicting no change", "least_change_taken_as_resolved": "17%"}}}, "atoms_in_the_cell": {"Ga": 5, "In": 3, "O": 64, "Sn": 26}, "density_g_per_cm3": 6.133, "youngs_modulus_gpa": 95.263, "mean_coordination": 5.588, "mean_bond_length_angstrom": 2.055, "formation_energy_ev_per_atom": -1.746, "static_dielectric_constant": 13.754, "refractive_index": 2.072, "tauc_gap_ev": 2.393, "bulk_modulus_gpa": 102.716, "shear_modulus_gpa": 35.403, "electronic_dielectric_constant": 4.074, "hse06_gap_between_levels_at_gamma_ev": 2.133, "failures": [], "structure_from_the_learned_potential": {"cubic_cell_side_angstrom": 10.947, "positions_angstrom": {"Ga": [[9.566, 5.886, 10.912], [7.682, 0.363, 2.852], [4.428, 1.518, 8.733], [2.465, 8.055, 3.928], [9.434, 1.923, 10.258]], "In": [[6.015, 8.715, 4.201], [9.406, 3.426, 1.965], [7.651, 5.875, 2.892]], "O": [[0.989, 4.419, 7.065], [7.242, 4.019, 1.935], [2.417, 9.001, 7.212], [5.3, 9.619, 6.296], [5.835, 1.922, 7.609], [8.117, 1.376, 6.485], [4.004, 2.392, 2.929], [7.869, 7.648, 8.163], [5.229, 3.226, 0.223], [4.694, 8.127, 9.24], [8.922, 0.057, 10.717], [7.678, 8.105, 5.361], [3.065, 5.585, 9.035], [10.535, 2.04, 0.847], [6.844, 4.454, 8.954], [8.215, 4.21, 6.601], [0.057, 5.288, 4.853], [2.1, 8.927, 9.923], [3.475, 3.089, 8.96], [5.339, 5.785, 10.928], [3.425, 0.211, 7.981], [9.485, 7.264, 3.268], [7.83, 6.267, 0.6], [10.539, 5.34, 1.477], [6.423, 0.592, 1.452], [2.181, 5.978, 3.586], [4.911, 0.65, 10.284], [0.734, 7.843, 4.884], [9.672, 10.353, 5.359], [1.159, 0.427, 6.771], [9.624, 1.994, 8.402], [9.744, 7.109, 6.52], [10.053, 7.983, 10.759], [2.769, 5.378, 1.026], [9.004, 3.837, 10.805], [2.732, 9.858, 4.237], [2.747, 2.754, 0.739], [6.721, 5.685, 4.827], [4.173, 8.472, 1.321], [0.908, 7.208, 8.19], [8.784, 9.827, 2.582], [7.488, 1.94, 9.941], [6.462, 7.562, 2.515], [2.916, 6.278, 6.549], [5.765, 6.845, 6.956], [4.399, 0.974, 5.471], [1.412, 8.081, 2.315], [6.465, 2.36, 4.874], [8.709, 1.803, 3.241], [6.84, 10.458, 8.294], [0.627, 10.304, 1.03], [9.729, 5.941, 9.131], [9.035, 4.434, 3.77], [3.003, 0.186, 1.285], [4.243, 7.648, 4.434], [4.77, 4.246, 6.463], [6.961, 9.009, 10.711], [10.255, 2.289, 5.564], [1.144, 1.016, 9.68], [10.452, 9.81, 8.264], [2.666, 3.0, 5.713], [1.146, 3.265, 3.186], [6.682, 10.657, 4.259], [4.36, 4.662, 3.875]], "Sn": [[1.529, 10.406, 8.563], [2.819, 4.205, 2.586], [9.586, 8.513, 4.84], [7.634, 2.868, 8.088], [1.382, 1.272, 0.657], [2.97, 4.27, 7.415], [6.296, 0.509, 6.138], [0.762, 6.387, 6.376], [0.307, 6.345, 3.036], [4.562, 2.874, 4.837], [10.079, 0.625, 6.861], [7.733, 6.275, 6.546], [2.402, 9.183, 0.963], [4.744, 5.99, 5.388], [9.709, 9.578, 0.891], [9.893, 7.85, 8.66], [3.75, 4.456, 10.559], [3.092, 10.516, 6.027], [0.809, 3.457, 5.157], [5.823, 7.624, 0.594], [4.598, 1.54, 1.197], [2.913, 7.534, 8.529], [8.373, 2.956, 4.91], [6.11, 8.628, 7.95], [6.958, 4.413, 10.942], [6.88, 0.026, 10.328]]}}, "structure_relaxed_by_dft": {"cubic_cell_side_angstrom": 10.916, "positions_angstrom": {"Ga": [[9.543, 5.839, 10.844], [7.666, 0.368, 2.856], [4.416, 1.519, 8.715], [2.453, 8.029, 3.933], [9.419, 1.918, 10.227]], "In": [[5.986, 8.702, 4.177], [9.402, 3.42, 1.962], [7.636, 5.869, 2.882]], "O": [[0.97, 4.399, 7.06], [7.225, 4.003, 1.932], [2.42, 8.964, 7.182], [5.267, 9.59, 6.282], [5.823, 1.928, 7.589], [8.092, 1.368, 6.471], [3.987, 2.379, 2.922], [7.844, 7.651, 8.146], [5.213, 3.205, 0.216], [4.69, 8.106, 9.233], [8.904, 0.047, 10.691], [7.646, 8.087, 5.342], [3.05, 5.575, 9.019], [10.505, 2.027, 0.855], [6.818, 4.454, 8.923], [8.199, 4.203, 6.585], [0.066, 5.279, 4.832], [2.097, 8.899, 9.898], [3.448, 3.083, 8.93], [5.309, 5.759, 10.905], [3.411, 0.207, 7.967], [9.462, 7.244, 3.237], [7.803, 6.252, 0.573], [10.525, 5.313, 1.454], [6.412, 0.598, 1.455], [2.186, 5.959, 3.585], [4.894, 0.631, 10.262], [0.731, 7.841, 4.888], [9.621, 10.325, 5.357], [1.158, 0.433, 6.732], [9.613, 2.002, 8.375], [9.705, 7.084, 6.484], [10.027, 7.943, 10.719], [2.745, 5.365, 1.024], [8.989, 3.832, 10.758], [2.736, 9.841, 4.211], [2.734, 2.739, 0.716], [6.71, 5.664, 4.819], [4.165, 8.448, 1.306], [0.899, 7.2, 8.174], [8.777, 9.791, 2.612], [7.466, 1.941, 9.917], [6.448, 7.552, 2.502], [2.899, 6.256, 6.521], [5.739, 6.815, 6.954], [4.388, 0.982, 5.472], [1.402, 8.043, 2.305], [6.452, 2.361, 4.843], [8.708, 1.802, 3.231], [6.82, 10.43, 8.272], [0.608, 10.264, 1.035], [9.695, 5.909, 9.053], [9.012, 4.434, 3.758], [2.997, 0.175, 1.294], [4.233, 7.624, 4.423], [4.76, 4.227, 6.454], [6.97, 8.994, 10.721], [10.221, 2.277, 5.542], [1.13, 1.004, 9.666], [10.42, 9.788, 8.232], [2.656, 3.003, 5.681], [1.132, 3.26, 3.166], [6.658, 10.638, 4.259], [4.371, 4.655, 3.849]], "Sn": [[1.526, 10.377, 8.534], [2.813, 4.199, 2.589], [9.552, 8.494, 4.81], [7.618, 2.865, 8.066], [1.375, 1.258, 0.674], [2.953, 4.266, 7.389], [6.278, 0.506, 6.134], [0.749, 6.369, 6.365], [0.313, 6.321, 3.012], [4.556, 2.869, 4.822], [10.049, 0.629, 6.847], [7.713, 6.256, 6.54], [2.389, 9.156, 0.969], [4.739, 5.968, 5.374], [9.662, 9.523, 0.899], [9.862, 7.833, 8.631], [3.728, 4.436, 10.531], [3.088, 10.487, 6.009], [0.797, 3.446, 5.143], [5.812, 7.595, 0.58], [4.583, 1.526, 1.197], [2.903, 7.518, 8.512], [8.35, 2.956, 4.893], [6.086, 8.604, 7.921], [6.933, 4.392, 10.912], [6.865, 0.029, 10.302]]}}, "run_times": ["r²SCAN response to a field in our DFT code, 4 runs (98 to 103 atoms): 29 to 32 s each on one H100."]}